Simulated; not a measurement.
{"formula": "CrMo2Te2Se4", "space_group": "Pc", "property": "band gap", "method": {"name": "HSE06, without phonons or spin–orbit coupling", "program": "dft", "known_error": "In our tests HSE06 left no gap in two magnets that are measured to have one of about 1 eV or more."}, "notes": ["The calculation keeps the crystal's symmetry, so it could miss a gap that needs orbitals or charges to order, or atoms to pair.", "The remaining notes are on the crystal's structure and ground state.", "r²SCAN+rVV10 can give a metal moments that are too large, or that the real one lacks, and can choose the wrong order."], "caution": "The crystal's structure or ground state is in some doubt; see the notes after the results.", "structure": {"cell": {"a": 20.439, "b": 3.38, "c": 5.821, "beta": 95.53}, "sites": [["Cr", "2a", 0, 0.2429, 0], ["Mo", "2a", 0.3399, 0.2501, 0.4462], ["Mo", "2a", 0.6587, 0.25, 0.2197], ["Te", "2a", 0.0908, 0.2503, 0.3654], ["Te", "2a", 0.9093, 0.2501, 0.3039], ["Se", "2a", 0.2594, 0.25, 0.0853], ["Se", "2a", 0.4203, 0.25, 0.1397], ["Se", "2a", 0.5783, 0.25, 0.5262], ["Se", "2a", 0.7391, 0.2499, 0.5806]], "relaxed_in": "r²SCAN+rVV10", "starting_structure": "a calculated one from the Alexandria database"}, "values": {"band_gap_eV": 0.0}, "ground_state": {"method": "r²SCAN+rVV10", "program": "dft", "energy_above_hull_meV_per_atom": 78, "band_gap_eV": 0.0, "band_gap_with_spin_orbit_eV": 0.0, "magnetic_order": "antiferromagnetic"}, "notes_on_the_results": {"notes": ["The valence and conduction bands overlap, by at least 0.30 eV.", "The remaining notes are on the crystal's structure and ground state.", "The crystal's structure is within 0.1 Å of space group R3m.", "The crystal's relaxation began in space group P3m1 with 9 atoms in the primitive cell, and didn't keep that symmetry.", "The ground state's bands, in r²SCAN+rVV10, touch or overlap only slightly, and that functional can close a real gap."]}, "run_times": {"this_property": ["HSE06 single point with band energies (36 atoms, 9 k-points, bands at 3 k-points, spin-polarised): 3.4 min on 32 vCPUs (AMD EPYC).", "PBEsol+U single point, 6 runs (36 atoms, 9 k-points, spin-polarised): 55 s to 1.9 min each on 4 vCPUs (AMD EPYC), summing to 9.3 min.", "PBEsol+U search for the lowest filling of the orbitals (36 atoms, 9 k-points, spin-polarised, light settings): 11 min on 4 vCPUs (AMD EPYC).", "HSE06 single point with band energies, with its SCF unconverged, 2 runs (36 atoms, 9 k-points, bands at 3 k-points, spin-polarised): 4.6 to 11 min each on 32 vCPUs (AMD EPYC).", "Together these used 12 vCPU-hours."]}}